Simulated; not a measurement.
{"step": "CO* → C* + O*", "face": "Ru(0001)", "about": "Part of a network of reactions for the thermal atomic layer deposition of Ru on itself. The slab was cut from the crystal at rev-vdW-DF2's lattice (a = 2.711, c = 4.276 Å), and is 6.4 Å thick, with its lowest 50% of atoms held. In rev-vdW-DF2's tests of this slab with Cl, CO and an adatom, a finer k-mesh than the energies' moved an energy of adsorption by up to 0.01 eV (0.5%), a wider cell (where the site was the same) by 0.01 eV (0.6%), and more held layers by 0.07 eV (3.3%), where the percentages are of those energies' mean size.", "method": "Plane-wave PAW DFT in our DFT code. rev-vdW-DF2 made the structures and vibrations, from starts that learned potentials proposed, and r²SCAN+rVV10, optB88-vdW and RPBE are single points on those structures. optB88-vdW is close kin to rev-vdW-DF2, so their agreement shows little, and RPBE has no dispersion, so it binds large fragments too weakly. A star marks what is adsorbed. Each fragment is alone in its cell on a clean face, where a film that grows is crowded and rough. Energies are electronic, with no zero-point energy unless they say so. The slab is Ru64, with its lowest 32 atoms held, in a cell of 1.02 nm² by 22.5 Å, with a dipole correction. Its k-mesh is 2×2 shifted for structures and 3×3 shifted for energies, which are extrapolated from a Gaussian smearing of 0.2 eV. Each energy had a search for lower electronic states. rev-vdW-DF2's also tested for a magnet, and the other methods have spin only where it found one. Wavenumbers are with the slab held still, so by the reduced mass the stretch of a bond to one of its atoms is too low, by up to about half where that atom is much the lighter. Reactants and products are each at their lowest found, and apart, from runs that aren't among those timed here. Free molecules and solids were relaxed in rev-vdW-DF2 too, in cells and meshes of their own, and each method has one cutoff for them and the slab. Atoms count as bonded within 1.22 times the sum of their covalent radii plus 0.1 Å, and hollows of different stacking aren't told apart.", "search": "The learned potential PET-MAD began 18 scans and 40 guesses with the bonds half made, and refined the lowest, which it also tried at 24 other places. Another learned potential climbed from 32 copies of the lowest tops. DFT tried 3 of the lowest paths, and a lower one may exist. Moves between sites and conformers are taken to be faster than the step. One calculator jumped between all these structures, which is the likely cause of any warning on its trajectory's energy.", "known_errors": ["Against 15 barriers of small molecules on Ru, Rh, Ir and NiAl, derived from measurements (three are those of functionals that match molecular beams, one of them RPBE), the mean absolute error was 0.41 eV (46% of the mean size) in rev-vdW-DF2, 0.50 (55%) in r²SCAN+rVV10, 0.35 (39%) in optB88-vdW and 0.16 (18%) in RPBE. On average rev-vdW-DF2 put the 7 from the gas 0.56 eV (77%) too low, the 5 splittings on the surface 0.29 eV (31%) too low and the 3 recombinations 0.28 eV (22%) too high. In rev-vdW-DF2, 29 differences between them of over 0.2 eV (0.87 on average) were 58% off, and 86% had the right sign. So rev-vdW-DF2 missed our pass mark (0.2 eV and 25%, with differences under 50% off and 85% right in sign). RPBE met it. Trends between faces are barely tested. No measured case had a halogen, a precursor or a large ligand, or was on Mo or a silicide.", "A random 162 steps were searched again on PET-MAD alone, about three times as hard and from another seed. In rev-vdW-DF2 its top was over 0.1 eV lower (about 14% of a typical barrier) in 24, and that much higher in 11. Only 10 of the lower ones were converged saddles that lead to the products, and those were at most 0.5 eV lower.", "As a test of the program alone, VASP made r²SCAN+rVV10 single points on the same structures for 1099 steps of smaller fragments without spin. Its barriers differed from our DFT code's by a mean 0.004 eV (0.6% of their mean size), and by at most 0.03."], "outcome": "The top is a saddle that was converged on DFT's forces, with a negative curvature along its mode. DFT relaxations from its two sides gave the structures before and after it. Those could stop at 0.05 eV/Å, so either may be a shelf and no true minimum.", "top_above_the_reactants_eV": {"rev-vdW-DF2": 2.03, "r²SCAN+rVV10": 2.07, "optB88-vdW": 2.13, "RPBE": 2.42, "range": "0.39 eV, 18% of their mean size (0.10 eV without RPBE)"}, "top_above_the_free_molecule_eV": {"rev-vdW-DF2": 0.0, "r²SCAN+rVV10": -0.15, "optB88-vdW": 0.14, "RPBE": 0.77, "range": "0.92 eV, 347% of their mean size (0.29 eV without RPBE)", "signs": "differ"}, "reaction_energy_eV": {"rev-vdW-DF2": -0.25, "r²SCAN+rVV10": -0.44, "optB88-vdW": -0.18, "RPBE": 0.21, "range": "0.65 eV, 241% of their mean size (0.26 eV without RPBE)", "signs": "differ, but only by RPBE's"}, "rates": {"about": "By transition-state theory, at kT/h over the highest in free energy of the top and the two sides, with no tunnelling, diffusion or count of equivalent paths. Where two fragments meet, a constant is per site, and is to be multiplied by both coverages. The adsorbate's atoms vibrate harmonically on a rigid slab, with imaginary modes and those under 50 cm⁻¹ raised to that, which understates the entropy of what is loosely bound.", "°C": [200, 300, 400], "forward": {"rev-vdW-DF2_zero_point_change_to_the_top_eV": -0.09, "rev-vdW-DF2_prefactor_over_the_top_at_300_°C_per_s": "9.9e+11", "log10_rate_constant_per_s": {"rev-vdW-DF2": [-8.7, -5.1, -2.5], "r²SCAN+rVV10": [-9.1, -5.4, -2.8], "optB88-vdW": [-9.7, -5.9, -3.2], "RPBE": [-12.9, -8.5, -5.4], "range": [4.2, 3.4, 2.9], "range_without_RPBE": [1.0, 0.8, 0.7]}}, "backward": {"rev-vdW-DF2_zero_point_change_to_the_top_eV": -0.06, "rev-vdW-DF2_prefactor_over_the_top_at_300_°C_per_s": "2.8e+13", "log10_rate_constant_per_s": {"rev-vdW-DF2": [-10.4, -6.1, -3.2], "r²SCAN+rVV10": [-12.7, -8.1, -4.8], "optB88-vdW": [-10.6, -6.3, -3.3], "RPBE": [-9.6, -5.5, -2.6], "range": [3.1, 2.6, 2.2], "range_without_RPBE": [2.3, 2.0, 1.6]}}, "from_the_gas": {"about": "Of an ideal gas that is trapped at every collision, and then either leaves or takes this step, on 15 sites a nm².", "collisions_per_site_and_s_at_10_Pa": [15000.0, 14000.0, 13000.0], "log10_chance_per_collision": {"rev-vdW-DF2": [-3.4, -3.4, -3.3], "r²SCAN+rVV10": [-1.8, -2.1, -2.2], "optB88-vdW": [-4.9, -4.6, -4.4], "RPBE": [-11.6, -10.1, -9.1], "range": [9.8, 8.0, 6.9], "range_without_RPBE": [3.1, 2.5, 2.2]}}}, "in_rev-vdW-DF2": {"apart": {"CO*": "C to 1 Ru", "C*": "C to 3 Ru", "O*": "O to 3 Ru"}, "along_the_path": {"before": {"eV_against_the_top_on_the_structures_mesh": -1.97, "parting_C1–O2_Å": 1.2, "bonded": "C to 3 Ru"}, "top": {"eV_against_the_top_on_the_structures_mesh": 0.0, "parting_C1–O2_Å": 1.77, "bonded": "C to 3 Ru; O to 3 Ru"}, "after": {"eV_against_the_top_on_the_structures_mesh": -0.5, "parting_C1–O2_Å": 2.34, "bonded": "C to 3 Ru; O to 3 Ru"}}, "at_the_top": {"bonds_to_the_slab_Å": {"C1–Ru(s)": [1.94, 1.95, 1.95], "O2–Ru(s)": [2.07, 2.26, 2.27]}, "own_bonds_Å": {"C1–O2": 1.77}, "bader_charge_e": -1.1, "bader_charges_e": {"C1": -0.37, "O2": -0.73}, "work_function_eV": {"clean": 5.3, "with_it": 5.47}, "d_band_centre_of_the_bonded_atoms_when_clean_eV": -1.46, "largest_move_of_a_slab_atom_Å": 0.14, "wavenumbers_cm-1": "498i 102 340 456 478 511", "structure_Å": "C1 0.00 0.00 1.07; O2 -1.47 0.86 1.57; Ru(s) -1.45 -0.84 0.07; Ru(s) 1.44 -0.83 0.08; Ru(s) 0.01 1.68 0.07; Ru(s) -2.70 1.56 0.06"}}, "notes": ["No barrier was sought between the gas and its adsorbed state."], "run_times": ["a search for a fragment's poses with the learned potential PET-MAD (66 atoms): 100 s on 16 vCPUs (AMD EPYC).", "a search for a step's saddles with the learned potential PET-MAD (66 atoms): 488 s on 16 vCPUs (AMD EPYC).", "rev-vdW-DF2 search for a saddle and its ends in our DFT code, with the learned potential PET-MAD choosing the steps, 2 runs (66 atoms): 264 to 372 s each on 16 vCPUs (AMD EPYC).", "rev-vdW-DF2 relaxation of a slab in our DFT code (64 atoms): 29 s on 16 vCPUs (AMD EPYC).", "rev-vdW-DF2 single point on a slab in our DFT code, with a search for lower electronic states, 3 runs (64 to 66 atoms): 16 to 310 s each on 16 vCPUs (AMD EPYC).", "r²SCAN+rVV10 single point on a slab in our DFT code, with a search for lower electronic states, 2 runs (64 to 66 atoms): 122 to 130 s each on 16 vCPUs (AMD EPYC).", "optB88-vdW single point on a slab in our DFT code, with a search for lower electronic states, 2 runs (64 to 66 atoms): 32 to 40 s each on 16 vCPUs (AMD EPYC).", "RPBE single point on a slab in our DFT code, with a search for lower electronic states, 2 runs (64 to 66 atoms): 24 to 31 s each on 16 vCPUs (AMD EPYC).", "searches for saddles and their ends with a learned potential, and not DFT (66 atoms): 17 s on one shared H100.", "rev-vdW-DF2 force constants of an adsorbate by finite differences in our DFT code (66 atoms): 124 s on 16 vCPUs (AMD EPYC)."]}